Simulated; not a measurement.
{"formula": "Ba4InSbO8", "space_group": "Cmmm", "property": "phonon spectrum", "method": {"name": "harmonic phonons by finite displacements in r²SCAN", "program": "The DFT code for the forces and phonopy 4.13 for the interpolation, with our own scripts for the force constants and sums", "known_error": "In our tests of r²SCAN on insulators without moments, the highest optical frequency at Γ, without any longitudinal shift, was typically 1.3% from the measured one (91 crystals) and the entropy at 298 K 1.2% (62), with nine in ten within about 6 and 4%, but one soft polar mode was 30% too low."}, "notes": ["The force constants are from frozen waves at 6 distinct wavevectors, on a superlattice that is at least 11 Å across.", "The LO–TO splitting is from Born charges and ε∞ found by perturbation theory with r²SCAN.", "The sums over the modes are given whether or not the crystal survives to each temperature, and leave out anharmonicity and thermal expansion.", "An instability between the calculated wavevectors could be missed, as could a weak one to a uniform strain.", "The Debye temperature is that of a Debye spectrum with the same mean frequency, and can lie far from the usual one, which rests on the sound waves.", "The dispersion's lines are in the reciprocal axes of the conventional cell, and run from Γ up to the wave that doubles the primitive cell. A point with * is interpolated, which is least sure for the lowest branches, and can make a real mode imaginary. At ζ = 0 the longitudinal modes have their shift for that direction.", "Wavevectors q are in the reciprocal axes of the conventional cell. After ≡ comes the shortest equivalent one.", "The values leave out spin–orbit coupling.", "The remaining notes are on the crystal's structure and ground state.", "The gap in r²SCAN is typically 20 to 30% too narrow, by our tests."], "values": {"has_imaginary_modes": false, "highest_frequency_cm-1": 710, "optical_frequencies_at_gamma_cm-1": [65, 81, 84, 91, 94, 95, 103, 118, 121, 122, 126, 143, 154, 154, 164, 186, 192, 199, 206, 208, 212, 220, 257, 260, 268, 339, 343, 349, 351, 353, 378, 449, 485, 520, 528, 531, 622, 624, 710], "frequencies_at_zone_boundary_cm-1": {"q = (1, 0, 0) ≡ (0, 1, 0)": [49, 50, 67, 68, 80, 84, 89, 97, 102, 111, 116, 121, 122, 126, 134, 143, 155, 165, 187, 196, 198, 206, 206, 211, 221, 256, 264, 266, 339, 342, 349, 351, 381, 414, 452, 494, 531, 562, 581, 622, 624, 710], "q = (0, 0, 1/2)": [64, 66, 70, 70, 82, 89, 89, 94, 103, 103, 122, 130, 143, 148, 151, 156, 162, 178, 180, 189, 201, 202, 218, 227, 245, 276, 282, 291, 330, 348, 350, 368, 395, 406, 467, 486, 503, 520, 571, 597, 698, 701], "q = (1/2, 1/2, 0)": [68, 69, 71, 72, 86, 88, 89, 100, 110, 110, 124, 126, 143, 146, 149, 156, 158, 167, 176, 187, 190, 200, 222, 235, 245, 271, 281, 289, 330, 347, 353, 366, 393, 408, 455, 494, 501, 535, 574, 593, 696, 701], "q = (1, 0, 1/2) ≡ (0, 1, 1/2)": [70, 72, 77, 81, 86, 91, 92, 97, 120, 121, 121, 124, 143, 143, 152, 155, 156, 156, 169, 177, 187, 198, 231, 232, 254, 255, 277, 288, 331, 346, 358, 369, 387, 390, 468, 498, 500, 539, 571, 597, 696, 696], "q = (1/2, 1/2, 1/2)": [71, 71, 84, 86, 86, 89, 94, 96, 110, 111, 120, 120, 130, 131, 148, 149, 164, 180, 205, 206, 221, 237, 238, 243, 243, 266, 272, 277, 328, 336, 376, 388, 396, 407, 441, 488, 500, 533, 622, 628, 667, 683]}, "dispersion_cm-1": {"(ζ, 0, 0)": {"ζ = 0": [0, 0, 0, 65, 81, 87, 91, 93, 95, 103, 121, 122, 126, 143, 144, 154, 154, 164, 186, 192, 199, 208, 212, 220, 243, 260, 268, 298, 343, 349, 351, 353, 378, 422, 449, 485, 520, 528, 531, 622, 678, 710], "ζ = 1/2*": [65, 69, 72, 76, 85, 86, 90, 99, 102, 120, 122, 126, 145, 146, 149, 153, 156, 174, 175, 186, 193, 198, 220, 233, 246, 272, 281, 289, 330, 347, 356, 363, 390, 409, 462, 492, 501, 532, 574, 593, 696, 700], "ζ = 1": [49, 50, 67, 68, 80, 84, 89, 97, 102, 111, 116, 121, 122, 126, 134, 143, 155, 165, 187, 196, 198, 206, 206, 211, 221, 256, 264, 266, 339, 342, 349, 351, 381, 414, 452, 494, 531, 562, 581, 622, 624, 710]}, "(0, ζ, 0)": {"ζ = 0": [0, 0, 0, 65, 81, 84, 91, 93, 95, 103, 118, 121, 122, 126, 143, 154, 164, 186, 187, 197, 199, 206, 208, 212, 220, 257, 260, 268, 339, 343, 349, 351, 378, 418, 449, 500, 528, 531, 608, 622, 623, 710], "ζ = 1/2*": [30, 31, 65, 69, 75, 85, 88, 91, 93, 109, 117, 118, 121, 143, 143, 143, 145, 177, 194, 196, 197, 206, 207, 212, 220, 258, 261, 267, 340, 341, 350, 351, 387, 416, 438, 501, 531, 542, 599, 622, 624, 710], "ζ = 1": [49, 50, 67, 68, 80, 84, 89, 97, 102, 111, 116, 121, 122, 126, 134, 143, 155, 165, 187, 196, 198, 206, 206, 211, 221, 256, 264, 266, 339, 342, 349, 351, 381, 414, 452, 494, 531, 562, 581, 622, 624, 710]}, "(0, 0, ζ)": {"ζ = 0": [0, 0, 0, 65, 81, 84, 93, 95, 101, 103, 118, 121, 126, 143, 144, 154, 154, 164, 186, 192, 199, 206, 212, 220, 241, 257, 268, 305, 339, 349, 351, 353, 378, 420, 449, 485, 520, 528, 531, 623, 677, 710], "ζ = 1/4*": [35, 41, 68, 74, 79, 85, 90, 97, 99, 99, 125, 128, 133, 133, 151, 161, 163, 169, 176, 195, 204, 204, 211, 222, 252, 253, 282, 298, 335, 349, 350, 360, 384, 415, 457, 485, 516, 520, 547, 614, 686, 708], "ζ = 1/2": [64, 66, 70, 70, 82, 89, 89, 94, 103, 103, 122, 130, 143, 148, 151, 156, 162, 178, 180, 189, 201, 202, 218, 227, 245, 276, 282, 291, 330, 348, 350, 368, 395, 406, 467, 486, 503, 520, 571, 597, 698, 701]}}, "density_of_states": {"bin_width_cm-1": 40, "percent_of_modes": [0, 8, 16, 14, 10, 9, 7, 2, 7, 5, 2, 2, 4, 3, 1, 3, 1, 3]}, "mean_frequency_cm-1": 263, "mean_frequency_by_element_cm-1": {"Ba": 105, "In": 183, "Sb": 244, "O": 355}, "debye_temperature_of_the_mean_frequency_K": 505, "widest_gap_cm-1": 22, "branch_groups": [{"branches": 28, "range_cm-1": [0, 305], "kinetic_energy_percent": {"Ba": 43, "O": 40, "In": 10}}, {"branches": 6, "range_cm-1": [327, 422], "kinetic_energy_percent": {"O": 86, "Sb": 12}}, {"branches": 1, "range_cm-1": [438, 468], "kinetic_energy_percent": {"O": 98}}, {"branches": 7, "range_cm-1": [485, 710], "kinetic_energy_percent": {"O": 95}}], "zero_point_energy_meV_per_atom": 49.0, "vibrational_free_energy_meV_per_atom": {"50 K": 49, "100 K": 46, "200 K": 31, "298 K": 8, "600 K": -104, "1000 K": -309}, "vibrational_entropy_J_per_K_mol_atoms": {"50 K": 2.6, "100 K": 8.6, "200 K": 19.1, "298 K": 27.0, "600 K": 42.9, "1000 K": 55.2}, "isochoric_heat_capacity_J_per_K_mol_atoms": {"50 K": 5.5, "100 K": 11.8, "200 K": 18.3, "298 K": 21.2, "600 K": 23.8, "1000 K": 24.5}, "isochoric_specific_heat_at_298_K_J_per_g_K": 0.324, "mean_on_site_force_constant_N_per_m": {"Ba": 104, "In": 275, "Sb": 572, "O": 147}, "rms_displacement_along_one_axis_at_298_K_Å": {"Ba": 0.084, "In": 0.063, "Sb": 0.058, "O": 0.1}, "rms_displacement_along_one_axis_at_0_K_Å": {"Ba": 0.036, "In": 0.031, "Sb": 0.029, "O": 0.063}, "rms_displacement_by_axis_at_298_K_Å": {"Ba": {"a": 0.088, "b": 0.073, "c": 0.089}, "In": {"a": 0.062, "b": 0.065, "c": 0.062}, "Sb": {"a": 0.056, "b": 0.064, "c": 0.056}, "O": {"a": 0.101, "b": 0.095, "c": 0.103}}}, "structure": {"cell": {"a": 5.903, "b": 13.291, "c": 5.919}, "sites": [["Ba", "4i", 0, 0.3538, 0], ["Ba", "4j", 0, 0.1457, 0.5], ["In", "2a", 0, 0, 0], ["Sb", "2c", 0.5, 0, 0.5], ["O", "4i", 0, 0.1598, 0], ["O", "4j", 0, 0.348, 0.5], ["O", "8o", 0.2608, 0, 0.2641]], "relaxed_in": "r²SCAN", "starting_structure": "a calculated one from the Materials Project"}, "ground_state": {"method": "r²SCAN", "program": "dft", "energy_above_hull_meV_per_atom": 0, "magnetic_order": "none"}, "notes_on_the_results": {"notes": ["The optical frequencies at Γ are without the shift of the longitudinal modes, which takes none above the highest.", "The zone's boundary is listed only where a wave doubles the cell. The softest mode there has 55% of its kinetic energy on Ba, 16% on In, 15% on Sb and 14% on O, and moves the atoms mostly along c."]}, "run_times": {"this_property": ["r²SCAN single point (14 atoms, 96 k-points): 19 s on 4 vCPUs (AMD EPYC).", "r²SCAN single point, 64 runs: from 8 s (14 atoms, 96 k-points) to 23 s (28 atoms, 48 k-points) on 16 vCPUs (AMD EPYC), summing to 18 min.", "r²SCAN DFPT permittivity and Born charges with their ground state (14 atoms, 36 k-points, further k-points of its own for the field's response): 24 s on 4 vCPUs (AMD EPYC 9R45).", "phonopy, phonon spectrum and thermal properties from given force constants (14 atoms): 4 s on 4 vCPUs (AMD EPYC).", "phonopy, phonon density of states from given force constants (14 atoms): 4 s on 4 vCPUs (Intel Xeon).", "phonopy, phonon dispersion from given force constants (14 atoms): 3 s on 4 vCPUs (Intel Xeon).", "Together these used 4.8 vCPU-hours."]}}